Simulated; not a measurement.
{"formula": "Pd2ZrAl", "space_group": "P4/mmm", "property": "electric field gradients and quadrupole couplings", "method": {"name": "r²SCAN", "program": "our DFT code", "known_error": "In our tests on 74 crystals, none a known magnet or with a U, 83 quadrupole couplings lay typically 10% from the measured ones, but small ones can be far off, and in four salts with nearly degenerate d orbitals Fe's Mössbauer splittings were mostly 1.6 to 3 times too large."}, "notes": ["The gradients are for atoms at rest. Vzz is the tensor's principal value of largest size. A coupling is the size of eQVzz/h, for the isotope's tabulated quadrupole moment Q (Stone, IAEA, INDC(NDS)-0833, 2021).", "The gradient at Pd is what is left of large parts that cancel. In our repeats of gradients over 0.3 × 10²¹ V/m² that passed our other checks, our DFT code's and VASP's sizes differed by over a quarter at 3 of 36 sites of Pd and 12 of 55 of Pt.", "The gradients are those of the magnetic state, whose order, uneven filling of the orbitals or slight distortion can give a site a gradient or an asymmetry that the structure's symmetry forbids. Where it makes a site's atoms differ, the largest is given. An NQR line leaves out the hyperfine field of that order, which would split it."], "caution": "Some of these results are doubtful; see the notes after them.", "values": {"sites": {"Pd": {"Vzz_1e21_V_per_m2": -3.42, "asymmetry": 0.0, "isotope": "105Pd", "quadrupole_coupling_size_MHz": 54.5, "highest_NQR_line_MHz": 16.4}, "Zr": {"Vzz_1e21_V_per_m2": -6.64, "asymmetry": 0.0, "isotope": "91Zr", "quadrupole_coupling_size_MHz": 28.3, "highest_NQR_line_MHz": 8.48}, "Al": {"Vzz_1e21_V_per_m2": 0.05, "asymmetry": 0.0, "Vzz_axis": "along c", "isotope": "27Al", "quadrupole_coupling_size_MHz": 0.181, "highest_NQR_line_MHz": 0.054}}}, "structure": {"cell": {"a": 3, "c": 7.155}, "sites": [["Pd", "2g", 0, 0, 0.2879], ["Zr", "1c", 0.5, 0.5, 0], ["Al", "1d", 0.5, 0.5, 0.5]], "relaxed_in": "r²SCAN", "starting_structure": "a calculated one from the Open Quantum Materials Database"}, "ground_state": {"method": "r²SCAN", "program": "our DFT code", "energy_above_hull_meV_per_atom": 66, "magnetic_order": "ferromagnetic", "kind_of_order_is_decided_in_this_method": false}, "notes_on_the_results": {"notes": ["At Al, a coarser mesh of k-points changes the gradient by 12%.", "By Löwdin's projections, Al's p orbital along the axis of Vzz holds 0.84 electrons, and the two across it 0.76 each on average. These counts move charge from anions to cations, so they compare only between sites with like neighbours, and to about 0.03 electron. In our tests an imbalance of under 0.2 electron followed the gradient poorly.", "At Pd and Zr, a coarser mesh of k-points may change the gradient by up to a quarter, or by 0.04 × 10²¹ V/m² where it is small.", "The remaining notes are on the crystal's structure and ground state.", "The crystal lies 66 meV per atom above another structure of this formula, one from OQMD in space group P6_3/mmc.", "Another structure of this formula, one from the Materials Project in space group Fm-3m, lies 39 meV per atom below the crystal.", "The magnetic order is undecided, since the lowest states are too close to rank with confidence. DFT often gives a metal weak moments that the real one lacks, so this one's may not be real."]}, "run_times": {"this_property": ["Our DFT code, r²SCAN single point with electric field gradients, 3 runs (4 atoms, spin-polarised): from 97 s (14,872 k-points) to 3.0 min (5,776 k-points) on 16 vCPUs (Intel Xeon), summing to 6.7 min.", "Our DFT code, r²SCAN single point, 2 runs (4 atoms, 3,468 k-points, spin-polarised): 1.7 to 2.1 min each on 4 vCPUs (Intel Xeon).", "Together these used 2.0 vCPU-hours."]}}